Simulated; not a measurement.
{"formula": "BaCuScTe2Se", "space_group": "Cmcm", "property": "point defect", "of": {"defect": "Dy on Cu's site"}, "method": {"name": "HSE06 supercell at one k-point, with the atoms held where r²SCAN+rVV10 left them after a search in PBEsol, and corrected for its size, with the 4f electrons of Dy held in the core, as many as Dy³⁺ has", "program": "VASP 6.6.1, with our DFT code for the band gap and the permittivities, and pydefect 0.10.1 for the correction", "known_error": "This sort of defect wasn't checked systematically, but donors' levels deeper than 0.1 eV were 0.3 eV from measured ones on average, and anion vacancies' 0.5 eV; any level at which the 4f shell of Dy gains or loses an electron is missing, and so is any charge that needs one."}, "notes": ["Charges from +2 to 0 were calculated, in a supercell of 48 atoms whose images lie 9.6 Å apart. There, at one mean-value k-point, away from Γ, VASP relaxed ten defect structures with PBEsol, and then, with r²SCAN+rVV10, the best at each charge that the defect held. A relaxation stops, often at its first step in the second functional, once it is predicted to gain under 4 meV more in the first or 8 meV in the second, and that gain is counted. One that runs out of steps may have up to 50 meV left. The size correction (after Kumagai and Oba) uses a static permittivity of 15 to 25 by axis.", "Only the nearest neighbours are listed, so longer bonds may be left out.", "A shallow level's depth isn't the hybrid's own, since the model takes its mass and permittivity from the study in r²SCAN.", "The remaining notes are on the crystal's structure and ground state.", "r²SCAN+rVV10 puts Cu's and Ag's filled d levels too high, so such a compound's gap is typically 0.6 to 1.1 eV too narrow, and can close.", "With spin–orbit coupling a gap in r²SCAN+rVV10 is usually too narrow, so it needn't be nearer the real one than the gap without."], "caution": "Some of these results are doubtful; see the notes after them.", "structure": {"cell": {"a": 4.225, "b": 14.522, "c": 10.556}, "sites": [["Ba", "4c", 0, 0.2656, 0.25], ["Cu", "4c", 0, 0.5277, 0.25], ["Sc", "4a", 0, 0, 0], ["Te", "8f", 0, 0.3652, 0.5535], ["Se", "4c", 0, 0.9393, 0.25]], "relaxed_in": "r²SCAN+rVV10", "starting_structure": "a calculated one from the Open Quantum Materials Database"}, "values": {"host_band_gap_eV": 1.01, "stable_charges": [2, 1, 0], "further_charges_may_be_stable": true, "transition_levels": [{"charges": "+2/+1", "above_valence_band_eV": 0.94, "below_conduction_band_eV": 0.07, "kind": "shallow donor"}, {"charges": "+1/0", "above_valence_band_eV": 1.0, "below_conduction_band_eV": 0.02, "kind": "shallow donor"}]}, "ground_state": {"method": "r²SCAN+rVV10", "program": "our DFT code", "energy_above_hull_meV_per_atom": 4, "magnetic_order": "none"}, "notes_on_the_results": {"notes": ["VASP then ran HSE06 on two of the defect's structures and on the perfect cell, with the atoms held. Those are the states that were stable in r²SCAN or might become so, and the hybrid hasn't tested any other charge. The valence-band top is the perfect cell's highest level, moved by r²SCAN's step from its k-point to the true top, and the gap of 1.0 eV is HSE06's by our DFT code. These values leave out spin–orbit coupling, which narrows the ground state's gap by 0.14 eV.", "As the Fermi level rises through the gap, the defect's charge goes from +2 to +1, then 0. (+2/+1) is shallow: no deeper state of its electron was found, and a hydrogen-like model with a calculated band mass of 0.5 free-electron masses binds it by roughly 0.073 eV. (+1/0) is shallow: no deeper state of its electron was found, and a hydrogen-like model with a calculated band mass of 0.5 free-electron masses binds it by roughly 0.018 eV. No negative state was found to be stable in the gap.", "Counting from the valence-band top, the study from r²SCAN+rVV10's energies, in the same gap, has (+2/+1) shallow, about 0.073 eV from the conduction-band bottom by a hydrogen-like model; (+1/0) shallow, about 0.018 eV from the conduction-band bottom by a hydrogen-like model.", "At a charge of +2, it has 2 Se at 2.63 Å and 2 Te at 2.88 Å, where Cu had 2 Se at 2.47 Å and 2 Te at 2.59 Å, and lies 0.3 Å off the site.", "In HSE06 some of the charge is in a band at a charge of +1, so that state is left out.", "The 4f electrons of Dy are held in the core, so any band edge, level or trapping that they would bring is left out. No run was made at a negative charge, since the search stops where PBEsol shows no level of the defect's own for more electrons, so such a state isn't ruled out.", "These further numbers aren't settled. A state at a charge of +1 isn't counted, since some of the charge is in a band. If it is counted, then by HSE06's own states, at +2 and +1, (+2/+1) lies 0.08 eV inside the conduction band. The energy of so spread an electron depends on the cell. At its one k-point, the perfect crystal's lowest empty level lies 0.40 eV above the conduction-band bottom, and the electron gains up to 0.10 eV by exchange with itself."]}, "run_times": {"this_property": ["Our DFT code, r²SCAN single point, 2 runs (12 atoms): 16 s (48 k-points) and 30 s (144 k-points) on 4 vCPUs (AMD EPYC).", "Our DFT code, r²SCAN single point with band energies (12 atoms, 96 k-points, bands at 99 k-points): 16 s on 16 vCPUs (AMD EPYC).", "Our DFT code, r²SCAN single point with band energies (12 atoms, 96 k-points, bands at 8 k-points): 22 s on 4 vCPUs (AMD EPYC).", "Our DFT code, HSE06 single point with band energies (12 atoms, 81 k-points, bands at 1 k-point): 3.4 min on 16 vCPUs (AMD EPYC).", "Our DFT code, HSE06 single point (12 atoms, 81 k-points): 3.7 min on 16 vCPUs (AMD EPYC).", "Our DFT code, r²SCAN single point with band energies (12 atoms, 81 k-points, bands at 4 k-points): 14 s on 4 vCPUs (Intel Xeon).", "Our DFT code, r²SCAN DFPT Γ-point phonons, permittivity and Born charges with their ground state (12 atoms, 96 k-points, 324-point k-mesh for the density and further k-points of its own for the field's response): 3.1 min on 16 vCPUs (AMD EPYC).", "pydefect, finite-size charge corrections, 8 runs: 2 to 3 s each on 4 vCPUs (AMD EPYC), summing to 18 s.", "Its runs, timed or not, include those on the perfect crystal, and the semilocal search for the defect's structures."]}}